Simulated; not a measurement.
{"property": "hyperfine couplings of a paramagnetic defect, as ESR and ENDOR would see them", "host": "germanium", "formula": "Ge", "defect": "a vacancy of Ge next to an interstitial F", "symbol": "v_Ge–F_i", "charge": 0, "spin_S": "1/2", "method": "Every coupling is calculated by DFT, and not measured, in the plane-wave PAW program VASP 6.6.1 (a patched build), with the tensors as in Szász, Hornos, Marsman and Gali (Phys. Rev. B 88, 075202). Each is under its method's name: the screened hybrid HSE06; DD-PBE0, an unscreened hybrid with a share of 1/ε∞ = 0.065 of exact exchange (with ε∞ from HSE06 in our DFT code); the meta-GGA r²SCAN; or the GGA PBEsol. With less exact exchange a trapped carrier tends to spread further. The cell has 216 sites, on the measured lattice (at 298 K, doi:10.1107/S0021889875010965), with one mean-value k-point, a cutoff of 400 eV and the PAW files F and Ge_GW. The starting structure and the spin came from an earlier search over sites, shapes and spins, in r²SCAN and HSE06 in our DFT code. HSE06 relaxed it at that spin, aiming at forces under 0.05 eV/Å. Each method was then made self-consistent at that one structure and spin, from HSE06's orbitals. To show the one k-point's error, which is probably smaller in the hybrids, PBEsol was also run on a 2×2×2 Monkhorst–Pack mesh. The contact term includes VASP's perturbative term for the core's polarisation at F, which VASP finds with a GGA's potential in every method. It leaves out the frozen core's polarisation at Ge. No quadrupole coupling is given for Ge, as the field gradient there depends too much on the PAW file or on spin–orbit coupling. The calculation is scalar-relativistic, with no spin–orbit coupling, and so has no g shift and no orbital term. It has no vibrations either. Nuclear spins, moments and abundances are from EasySpin's table, after Stone (IAEA INDC(NDS)-0658 and 0650).", "lab_check": "For nuclei other than transition-metal guests' own, the method passed its check against 73 measured couplings of 45 centres: HSE06's median error in a coupling's size was 7%, with 65 within 30%. DD-PBE0's was 7%, r²SCAN's 10% and PBEsol's 19%. HSE06's median error in 16 measured quadrupole couplings' sizes was 8%, and 58 of 71 centres had the point group of their source's model. Signs weren't checked, and many of the measured values were read from abstracts or from others' tables. Another 8 measured centres have no finished calculation.", "known_error": "In tests in HSE06 on a few centres, the largest coupling of the atom with the most spin changed by up to 7% in a cell twice as large (5 centres, in SiC, AlN, Si₃N₄ and HfO₂), by up to 3% with a higher cutoff and finer grids (9 centres), and by under 1% when relaxed further (10). In the first two of those tests, weaker couplings changed by up to 11% and 6%. All of those were at the Γ point. For five more centres in smaller cells of InGaZnO₄, In₂O₃ and ZnO, three of them at a mean-value point, the higher cutoff and finer grids changed none by over 4%. In narrower gaps the spin reaches further, and the errors are larger: for Se⁺ in Si, in PBEsol, 512 sites on a mesh changed the nearest Si's coupling by about 20%, and a weaker one by over a factor of two. Each PAW file was tested on a few small radicals or free ions, against all-electron X2C in PySCF in the same functional, with the coupling's operator by our own code. Each isotope below has VASP's error in a for the worst test with s-like spin, and for the worst with pure p or d spin, whose a comes from polarisation alone, where there was such a test. Those errors are percentages of the all-electron HSE06 value, and a positive one lies on the side away from zero. With p or d spin, much of r²SCAN's and PBEsol's difference from HSE06 in a is this error in the core's treatment, so b and the atoms' spins compare the functionals more fairly. The field gradients weren't tested in that way. Quadrupole couplings of B, Zn, Ga, Ge and In may be somewhat off. Searching 61 defects again, with three times the random moves, found a lower state at 7 of their 183 stable charges (4%).", "definitions": "Couplings are for H = S·A·I, with the state's whole spin S, and include the sign of the isotope's magnetic moment. The isotropic part a is the contact term. The axial part b is half of the dipolar principal value of largest size, so an axial tensor has a + 2b along its axis and a − b across it. At g = 2, 28.0 MHz splits a line by 1 mT. Vzz is the electric field gradient's principal value of largest size, and η is |Vxx − Vyy|/|Vzz|. In the methods other than HSE06, b and Vzz are from the principal values whose axes lie nearest to HSE06's. An atom's spin is the net spin, in electrons, of all the space that is nearer to it than to any other atom, so a vacancy's is shared among its neighbours. The parts by angular momentum are those within its PAW sphere, which misses much of a diffuse orbital and can take in some of a neighbour's. Places are in Å from the defect's middle. They and the axes are in the Cartesian frame of the primitive cell below. A small v is a vacancy.", "notes": ["In PBEsol on the mesh a level is partly filled, or a filled one lies above an empty one, so there the state isn't a gapped ground state at this spin.", "In PBEsol the largest coupling of the atom with the most spin differs between the one k-point and the mesh by 30% of the larger, so the other methods' values may be rough too."], "structure_in_HSE06": {"in_words": "One F lies between the sites, with 1 Ge at 1.81 Å. A 4-fold site of Ge is empty, 1.06 Å from the F.", "atoms_as_element_x_y_z_spin": ["F -0.26 0.39 0.25 0.04", "Ge -1.37 1.29 1.37 0.00", "Ge 1.41 -1.81 0.83 0.01", "Ge -0.83 -1.81 -1.41 0.01", "Ge 1.68 0.96 -1.68 0.48", "Ge -2.66 2.54 -0.25 0.00", "Ge 0.25 2.54 2.66 0.00"]}, "spin_on_all_atoms_by_element": {"HSE06": {"F": 0.04, "Ge": 0.96}, "DD-PBE0": {"F": 0.04, "Ge": 0.96}, "r²SCAN": {"F": 0.04, "Ge": 0.96}, "PBEsol": {"F": 0.04, "Ge": 0.96}, "PBEsol on the mesh": {"F": 0.03, "Ge": 0.97}}, "isotopes": {"¹⁹F": {"I": "1/2", "γ/2π_MHz/T": 40.078, "natural_abundance_percent": 100.0, "tests_on_radicals": {"with s-like spin": {"all_electron_a_in_HSE06_MHz": 999, "VASP's_error_percent": {"HSE06": -1, "r²SCAN": 7, "PBEsol": 0}}, "with pure p spin": {"all_electron_a_in_HSE06_MHz": 153, "VASP's_error_percent": {"HSE06": 32, "r²SCAN": 205, "PBEsol": 59}}, "VASP's_error_in_b_in_HSE06_percent": 1}}, "⁷³Ge": {"I": "9/2", "γ/2π_MHz/T": -1.49, "Q_barn": -0.19, "natural_abundance_percent": 7.73, "tests_on_radicals": {"with s-like spin": {"all_electron_a_in_HSE06_MHz": -209, "VASP's_error_percent": {"HSE06": 1, "r²SCAN": -2, "PBEsol": 1}}, "with pure p spin": {"all_electron_a_in_HSE06_MHz": -60.2, "VASP's_error_percent": {"HSE06": -3, "r²SCAN": -14, "PBEsol": 0}}, "VASP's_error_in_b_in_HSE06_percent": 1}}}, "about_the_shells": "No symmetry was imposed on the runs. The approximate point group has those of the crystal's operations that keep the nearby atoms within 0.07 Å (0.2 Å in a flexible network, if its bonds match), and the main spins and their couplings within 15%, in HSE06 or on a mesh if one was run. Spins and tensors are averaged over it, since the supercell and its k-point often have less symmetry than the defect. Where they split like nuclei by more than that, the group found is too low. A shell is the nuclei of one element that lie about as far from the defect's middle and whose principal values match within about 5% of the largest, by symmetry or by chance. Its values are their mean, and its place, neighbours and axis are those of one of them. Only the defect's own atoms, those with the most spin and the most strongly coupled are given, and none that lies nearly as close to the defect's image in the next cell. The values are for one frozen structure, whose spin can be gathered on fewer atoms than ESR finds. A real centre that hops or tunnels between like distortions shows their average, and one on another of the host's sites may differ.", "approximate_point_group": "Cs", "shells": [{"nucleus": "¹⁹F", "count": 1, "role": "the defect's own", "place_Å": "-0.26 0.39 0.25", "from_the_nearest_atom_with_the_most_spin_Å": 2.8, "neighbours": "1 Ge at 1.81 Å", "spin_on_each_atom": {"HSE06": 0.041, "DD-PBE0": 0.039, "r²SCAN": 0.041, "PBEsol": 0.036, "PBEsol on the mesh": 0.03}, "spin_in_its_sphere_in_HSE06": {"s": 0.001, "p": 0.015}, "isotropic_a_MHz": {"HSE06": 136, "DD-PBE0": 112, "r²SCAN": 159, "PBEsol": 87.0, "PBEsol on the mesh": 75.9}, "core's_part_of_a_in_HSE06_MHz": -21.6, "axial_b_MHz": {"HSE06": 32.5, "DD-PBE0": 32.8, "r²SCAN": 35.3, "PBEsol": 32.3, "PBEsol on the mesh": 14.4}, "principal_values_in_HSE06_MHz": [201, 104, 102], "axis_of_b_in_HSE06": "0.63 0.46 -0.63"}, {"nucleus": "⁷³Ge", "count": 1, "role": "the one with the most spin in HSE06", "place_Å": "1.68 0.96 -1.68", "neighbours": "3 Ge at 2.43 to 2.46 Å and 1 F at 2.80 Å", "spin_on_each_atom": {"HSE06": 0.476, "DD-PBE0": 0.418, "r²SCAN": 0.464, "PBEsol": 0.371, "PBEsol on the mesh": 0.252}, "spin_in_its_sphere_in_HSE06": {"s": 0.057, "p": 0.221, "d": -0.001}, "isotropic_a_MHz": {"HSE06": -193, "DD-PBE0": -167, "r²SCAN": -183, "PBEsol": -155, "PBEsol on the mesh": -110}, "axial_b_MHz": {"HSE06": -22.9, "DD-PBE0": -20.1, "r²SCAN": -22.9, "PBEsol": -17.6, "PBEsol on the mesh": -12.1}, "principal_values_in_HSE06_MHz": [-239, -171, -170], "axis_of_b_in_HSE06": "0.58 0.58 -0.58"}, {"nucleus": "⁷³Ge", "count": 1, "caution": "Some of these results are doubtful; see the notes after them.", "place_Å": "4.51 1.03 -4.51", "from_the_nearest_atom_with_the_most_spin_Å": 4.0, "neighbours": "4 Ge at 2.45 Å", "spin_on_each_atom": {"HSE06": 0.043, "DD-PBE0": 0.043, "r²SCAN": 0.043, "PBEsol": 0.042, "PBEsol on the mesh": 0.029}, "spin_in_its_sphere_in_HSE06": {"s": 0.006, "p": 0.02, "d": 0.002}, "isotropic_a_MHz": {"HSE06": -19.1, "DD-PBE0": -18.6, "r²SCAN": -19.8, "PBEsol": -18.8, "PBEsol on the mesh": -10.8}, "axial_b_MHz": {"HSE06": -2.34, "DD-PBE0": -2.24, "r²SCAN": -2.41, "PBEsol": -2.09, "PBEsol on the mesh": -1.5}, "principal_values_in_HSE06_MHz": [-23.8, -17.0, -16.4], "axis_of_b_in_HSE06": "0.57 0.60 -0.57", "notes_on_the_results": {"caution": ["Between the one k-point and the mesh, PBEsol differs by over a third in this shell's largest hyperfine coupling, so every method is rough there."]}}, {"nucleus": "⁷³Ge", "count": 2, "caution": "Some of these results are doubtful; see the notes after them.", "place_Å": "1.41 -1.81 0.83", "from_the_nearest_atom_with_the_most_spin_Å": 3.75, "neighbours": "3 Ge at 2.46 to 2.57 Å and 1 F at 2.82 Å", "spin_on_each_atom": {"HSE06": 0.015, "DD-PBE0": 0.016, "r²SCAN": 0.012, "PBEsol": 0.018, "PBEsol on the mesh": 0.054}, "spin_in_its_sphere_in_HSE06": {"s": 0.005, "d": 0.001}, "isotropic_a_MHz": {"HSE06": -20.5, "DD-PBE0": -20.1, "r²SCAN": -20.6, "PBEsol": -19.6, "PBEsol on the mesh": -61.5}, "axial_b_MHz": {"HSE06": 0.47, "DD-PBE0": 0.38, "r²SCAN": 0.62, "PBEsol": 0.31, "PBEsol on the mesh": 0.92}, "principal_values_in_HSE06_MHz": [-21.5, -20.6, -19.6], "notes_on_the_results": {"caution": ["Between the one k-point and the mesh, PBEsol differs by over a third in this shell's largest hyperfine coupling, so every method is rough there."]}}, {"nucleus": "⁷³Ge", "count": 2, "place_Å": "1.67 3.85 -4.49", "from_the_nearest_atom_with_the_most_spin_Å": 4.03, "neighbours": "4 Ge at 2.44 to 2.46 Å", "spin_on_each_atom": {"HSE06": 0.033, "DD-PBE0": 0.033, "r²SCAN": 0.034, "PBEsol": 0.032, "PBEsol on the mesh": 0.026}, "spin_in_its_sphere_in_HSE06": {"s": 0.005, "p": 0.014, "d": 0.001}, "isotropic_a_MHz": {"HSE06": -17.3, "DD-PBE0": -17.0, "r²SCAN": -17.7, "PBEsol": -17.1, "PBEsol on the mesh": -11.3}, "axial_b_MHz": {"HSE06": -1.75, "DD-PBE0": -1.62, "r²SCAN": -1.81, "PBEsol": -1.47, "PBEsol on the mesh": -1.25}, "principal_values_in_HSE06_MHz": [-20.8, -15.8, -15.3], "axis_of_b_in_HSE06": "0.64 0.53 -0.56"}, {"nucleus": "⁷³Ge", "count": 2, "place_Å": "0.25 -3.20 2.51", "from_the_nearest_atom_with_the_most_spin_Å": 6.08, "neighbours": "4 Ge at 2.44 to 2.47 Å", "spin_on_each_atom": {"HSE06": 0.016, "DD-PBE0": 0.016, "r²SCAN": 0.017, "PBEsol": 0.016, "PBEsol on the mesh": 0.021}, "spin_in_its_sphere_in_HSE06": {"s": 0.004, "p": 0.006}, "isotropic_a_MHz": {"HSE06": -15.4, "DD-PBE0": -16.7, "r²SCAN": -16.5, "PBEsol": -17.7, "PBEsol on the mesh": -11.0}, "axial_b_MHz": {"HSE06": -0.7, "DD-PBE0": -0.65, "r²SCAN": -0.72, "PBEsol": -0.62, "PBEsol on the mesh": -0.92}, "principal_values_in_HSE06_MHz": [-16.8, -14.8, -14.6], "axis_of_b_in_HSE06": "0.69 0.53 -0.50"}, {"nucleus": "⁷³Ge", "count": 1, "place_Å": "3.11 -0.40 -3.10", "from_the_nearest_atom_with_the_most_spin_Å": 2.43, "neighbours": "4 Ge at 2.43 to 2.45 Å", "spin_on_each_atom": {"HSE06": 0.056, "DD-PBE0": 0.054, "r²SCAN": 0.051, "PBEsol": 0.05, "PBEsol on the mesh": 0.034}, "spin_in_its_sphere_in_HSE06": {"s": 0.003, "p": 0.019, "d": 0.004}, "isotropic_a_MHz": {"HSE06": -9.55, "DD-PBE0": -9.59, "r²SCAN": -11.3, "PBEsol": -10.2, "PBEsol on the mesh": -6.9}, "axial_b_MHz": {"HSE06": -2.54, "DD-PBE0": -2.34, "r²SCAN": -2.44, "PBEsol": -2.07, "PBEsol on the mesh": -1.49}, "principal_values_in_HSE06_MHz": [-14.6, -7.52, -6.5], "axis_of_b_in_HSE06": "0.62 -0.49 -0.62"}, {"nucleus": "⁷³Ge", "count": 1, "place_Å": "5.92 -0.39 -5.92", "from_the_nearest_atom_with_the_most_spin_Å": 6.15, "neighbours": "4 Ge at 2.45 Å", "spin_on_each_atom": {"HSE06": 0.024, "DD-PBE0": 0.025, "r²SCAN": 0.025, "PBEsol": 0.024, "PBEsol on the mesh": 0.017}, "spin_in_its_sphere_in_HSE06": {"s": 0.003, "p": 0.012, "d": 0.001}, "isotropic_a_MHz": {"HSE06": -9.68, "DD-PBE0": -9.96, "r²SCAN": -10.3, "PBEsol": -10.5, "PBEsol on the mesh": -7.54}, "axial_b_MHz": {"HSE06": -1.28, "DD-PBE0": -1.27, "r²SCAN": -1.34, "PBEsol": -1.18, "PBEsol on the mesh": -0.87}, "principal_values_in_HSE06_MHz": [-12.2, -8.52, -8.28], "axis_of_b_in_HSE06": "0.59 -0.56 -0.59"}], "agreement_between_methods": {"about": "Each is against HSE06. The overlap is 1 − Σ|s − s′|/Σ(|s| + |s′|) over all atoms, and is 1 where their spins are the same. The counts and the mean are over the shells above that have a principal value of 5 MHz or more in HSE06, and the mean is of the changes' sizes, in the principal value whose axis lies nearest to that of HSE06's largest.", "DD-PBE0": {"overlap_of_the_atoms'_spins": 0.94, "shells_with_the_same_sign_of_a": "8 of 8", "same_strongest_shell": true, "mean_change_in_the_largest_principal_value_percent": 6}, "r²SCAN": {"overlap_of_the_atoms'_spins": 0.97, "shells_with_the_same_sign_of_a": "8 of 8", "same_strongest_shell": false, "mean_change_in_the_largest_principal_value_percent": 6}, "PBEsol": {"overlap_of_the_atoms'_spins": 0.88, "shells_with_the_same_sign_of_a": "8 of 8", "same_strongest_shell": true, "mean_change_in_the_largest_principal_value_percent": 10}}, "host_crystal": {"space_group": "Fd-3m", "primitive_cell_Å": ["0.0000 2.8289 -2.8289", "-2.8285 -2.8288 0.0000", "0.0000 2.8289 2.8289"], "supercell_matrix": [[3, 6, 3], [3, 0, 3], [3, 0, -3]], "nearest_image_Å": 17}, "run_times": ["a rough start in PBEsol or PBEsol+U, an HSE06 relaxation, and the couplings in HSE06 and then in the three other methods, and in PBEsol on a mesh, in VASP (216 atoms): 17,553 s on 32 vCPUs (AMD EPYC)."]}